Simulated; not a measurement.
{"formula": "CsIn2TiI6", "space_group": "Cm", "property": "altermagnetism and spin splitting", "method": {"name": "r²SCAN+U+rVV10 (U = 1.4 eV on Ti)", "program": "dft", "known_error": "Its classing of a given order agreed with a second analysis for all 137 antiferromagnets in our tests, so it is as sure as the calculated order and structure."}, "notes": ["These values belong to the calculated collinear order, which may well not be the real one, and another order would have others.", "The values leave out spin–orbit coupling.", "The remaining notes are on the crystal's structure and ground state.", "In our tests on five chlorides and bromides, the gap in r²SCAN with a U was up to 1.5 eV too narrow.", "r²SCAN+U+rVV10 can choose the wrong magnetic order, or give one to a crystal that really has none.", "A U can give moments to a compound with one d electron that really has none, as it does the metal SrVO₃, and VO₂, whose ions really pair.", "With a U, an order of the d orbitals can distort a crystal far more than it really does."], "caution": "The crystal's structure or ground state is in some doubt; see the notes after the results.", "values": {"is_altermagnet": false, "largest_spin_moment_within_a_sphere_μB": 0.95}, "structure": {"cell": {"a": 12.856, "b": 9.69, "c": 8.263, "beta": 129.32}, "sites": [["Cs", "2a", 0, 0, 0], ["In", "4b", 0.021, 0.3329, 0.4769], ["Ti", "2a", 0.2917, 0, 0.7931], ["I", "2a", 0.5593, 0, 0.1035], ["I", "2a", 0.9995, 0, 0.4803], ["I", "4b", 0.254, 0.2182, 0.9893], ["I", "4b", 0.2952, 0.2072, 0.5519]], "relaxed_in": "r²SCAN+U+rVV10 (U = 1.4 eV on Ti)", "starting_structure": "a calculated one from the Alexandria database"}, "ground_state": {"method": "r²SCAN+U+rVV10", "program": "dft", "energy_above_hull_meV_per_atom": 27, "magnetic_order": "antiferromagnetic", "kind_of_order_is_decided_in_this_method": false}, "notes_on_the_results": {"notes": ["In the calculated order, spins are parallel out to 8.05 Å, and opposed in all of the Ti–Ti pairs at 8.11 Å and in all at 8.26 Å. The real crystal's pattern can be another.", "It isn't an altermagnet, since a translation takes one spin's atoms to the other's, which makes the two spins' bands the same at every k-point. None of the orders that were searched is one.", "The remaining notes are on the crystal's structure and ground state.", "The crystal's relaxation began in space group R3 with 10 atoms in the primitive cell, and didn't keep that symmetry.", "The magnetic order is undecided, since the lowest states are too close to rank with confidence. The spins lie 8.0 Å or more apart and hardly couple, so they would be paramagnetic at all but the lowest temperatures.", "The gap depends on the order: in r²SCAN+U+rVV10 and on the same k-points, another state, with a net moment of 1.0 μB per formula unit, has a gap that is 0.12 eV narrower."]}}